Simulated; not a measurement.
{"formula": "CaMn2O4", "space_group": "Cmcm", "property": "lattice thermal conductivity", "of": {"temperature_K": 300}, "method": {"name": "harmonic phonons by finite displacements in r²SCAN+U", "program": "Our DFT code for the forces and phonopy 4.13 for the interpolation, with our own scripts for the force constants and sums", "known_error": "In our tests of r²SCAN, 11 of 136 crystals with a measured structure had an imaginary mode, and in 7 crystals whose lowest mode was at 20i to 73i cm⁻¹, VASP's lay within 9 cm⁻¹ of it."}, "notes": ["Wavevectors q are in the reciprocal axes of the conventional cell. After ≡ comes the shortest equivalent one.", "The remaining notes are on the crystal's structure and ground state.", "In our tests on oxides, the gap in r²SCAN with a U missed measured ones by 0.5 eV on average, and was about as often too wide as too narrow.", "r²SCAN+U can choose the wrong magnetic order, or give one to a crystal that really has none."], "structure": {"cell": {"a": 3.11, "b": 9.983, "c": 9.628}, "sites": [["Ca", "4c", 0, 0.1007, 0.25], ["Mn", "8f", 0, 0.3618, 0.0677], ["O", "4a", 0, 0, 0], ["O", "4c", 0, 0.4319, 0.25], ["O", "8f", 0, 0.2768, 0.6067]], "relaxed_in": "r²SCAN+U (U = 1.7 eV on Mn)", "starting_structure": "a calculated one from the Materials Project"}, "values": {"conductivity_W_per_m_K": null}, "ground_state": {"method": "r²SCAN+U", "program": "our DFT code", "energy_above_hull_meV_per_atom": 47, "magnetic_order": "antiferromagnetic"}, "notes_on_the_results": {"notes": ["No conductivity was calculated, since the Boltzmann equation needs every phonon to be real.", "There are imaginary modes at 10 of the 12 wavevectors that were calculated. The lowest calculated mode is 352i cm⁻¹ at the zone-boundary point q = (1, 0, 0) ≡ (0, 1, 0). It has 98% of its kinetic energy on O, and moves the atoms mostly along a. O moves furthest. So the crystal, as calculated, would distort at 0 K.", "The remaining notes are on the crystal's structure and ground state.", "The crystal lies 47 meV per atom above another structure of this formula, a measured one (COD 9012372) in space group Pbcm."]}, "run_times": {"this_property": ["Our DFT code, r²SCAN+U single point, 131 runs (spin-polarised): from 30 s (28 atoms, 256 k-points) to 36 min (112 atoms, 64 k-points) on 16 vCPUs, summing to 20 h.", "Our DFT code, PBEsol+U single point, 2 runs (28 atoms, 32 k-points, spin-polarised): 32 to 43 s each on 4 vCPUs (Intel Xeon).", "Our DFT code, PBEsol+U single point, 2 runs (28 atoms, spin-polarised): 14 s (126 k-points) and 20 s (128 k-points) on 16 vCPUs (Intel Xeon).", "Our DFT code, PBEsol+U search for the lowest filling of the orbitals (28 atoms, 12 k-points, spin-polarised, light settings): 20 s on 4 vCPUs (Intel Xeon).", "Our DFT code, PBEsol+U relaxation (28 atoms, 90 k-points, spin-polarised, 6 steps): 30 s on 16 vCPUs (Intel Xeon).", "Our DFT code, PBEsol+U single point with band energies, 2 runs (28 atoms, 126 k-points, spin-polarised): 22 s (bands at 4 k-points) and 40 s (bands at 87 k-points) on 16 vCPUs (Intel Xeon).", "phonopy, phonon spectrum and thermal properties from given force constants (14 atoms): 3 s on 4 vCPUs (AMD EPYC).", "phonopy, phonon density of states from given force constants (14 atoms): 3 s on 4 vCPUs (AMD EPYC).", "Together these used 322 vCPU-hours."]}}